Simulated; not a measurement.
{"formula": "Na5Al3F14", "space_group": "P4/mnc", "property": "relaxed structure and ground state", "method": {"name": "PBE", "program": "dft", "in_general": "The crystal is relaxed with density functional theory in a plane-wave PAW code, using PBE, a GGA functional, with spin. DFT starts from a learned potential's guess (PET-MAD or PET-OMat) where that lies near the starting structure, and from the starting structure too where the guess goes far. A few collinear magnetic orders are tried wherever a moment survives, and the relaxation keeps the starting symmetry unless such an order lowers it. All this is at 0 K, for perfectly ordered crystals, without zero-point energy, spin–orbit coupling, a Hubbard U or long-range dispersion forces."}, "structure": {"cell": {"a": 7.136, "c": 10.571}, "sites": [["Na", "2a", 0, 0, 0], ["Na", "8g", 0.2257, 0.7257, 0.25], ["Al", "2b", 0, 0, 0.5], ["Al", "4c", 0, 0.5, 0], ["F", "4e", 0, 0, 0.3289], ["F", "8h", 0.2521, 0.5618, 0], ["F", "16i", 0.0337, 0.3202, 0.12]], "relaxed_in": "PBE", "starting_structure": "a measured one from the Crystallography Open Database", "before_relaxation": {"space_group": "P4/mnc", "cell": {"a": 7.014, "c": 10.402}, "sites": [["Na", "2a", 0, 0, 0], ["Na", "8g", 0.2232, 0.7232, 0.25], ["Al", "2b", 0, 0, 0.5], ["Al", "4c", 0, 0.5, 0], ["F", "4e", 0, 0, 0.3289], ["F", "8h", 0.2523, 0.5642, 0], ["F", "16i", 0.0364, 0.3206, 0.1198]]}}, "values": {"volume_Å3_per_atom": 12.23, "density_g_per_cm3": 2.85, "formation_energy_eV_per_atom": -3.224, "band_gap_eV": 6.53, "least_direct_gap_eV": 6.56, "magnetic_order": "none"}, "measured": ["Measured at an unlisted temperature: a = 7.014 Å and c = 10.402 Å (Jacoboni et al., Journal of Solid State Chemistry, 1981; COD 9012139). The relaxed volume is 5.2% larger. In the measured cell, the relaxed fractional coordinates put every atom within 0.03 Å of its measured place."], "notes_on_the_results": {"notes": ["Relaxed Na₅Al₃F₁₄: space group P4/mnc, 44 atoms in the primitive cell, 12.23 Å³ per atom, 2.85 g/cm³", "Neighbours: Na1 has 8 F at 2.62 Å [distorted NaF₈ cube]. Na2 has 8 F (4 at 2.30 to 2.33 and 4 at 2.67 to 2.90 Å). Al1 and Al2 have 6 F at 1.81 to 1.85 Å [AlF₆ octahedron]. F1 has 1 Al at 1.81 Å and 4 Na at 2.67 Å. F2 has 2 Al at 1.82 and 1.85 Å (152° apart) and 2 Na at 2.90 Å. F3 has 1 Al at 1.82 Å and 3 Na (1 at 2.30, 1 at 2.33 and 1 at 2.62 Å). The shortest Na–Al distance is 3.49 Å, Al–Al 3.57 Å and Na–Na 3.58 Å.", "Formation energy: −3.224 eV per atom, from bcc Na (space group Im-3m), fcc Al (space group Fm-3m) and F₂ molecules.", "Magnetism: no moments survive from a start with parallel spins.", "Band gap (PBE): 6.53 eV, indirect, from M to Γ. The least direct gap is 6.56 eV, at Γ."]}, "run_times": {"this_calculation": ["The learned potential PET-MAD, first guess at the structure, which DFT may not use (44 atoms): 10 s on 4 vCPUs (Intel Xeon).", "PBE single point, 2 runs (44 atoms): 16 s (72 k-points) and 27 s (36 k-points, spin-polarised) on 4 vCPUs (AMD EPYC).", "PBE relaxation (44 atoms, 36 k-points, 7 steps): 30 s on 16 vCPUs (AMD EPYC).", "PBE single point with band energies (44 atoms, 36 k-points, bands at 29 k-points): 19 s on 16 vCPUs (Intel Xeon).", "PBE single point with band energies (44 atoms, 36 k-points, bands at 6 k-points): 11 s on 4 vCPUs (AMD EPYC).", "Together these used 17 vCPU-minutes."]}}